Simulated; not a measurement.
{"formula": "RbFeP3O9", "space_group": "P1", "property": "refractive index and optical absorption", "method": {"name": "r²SCAN+U by independent particles, moved to HSE06's gap, without excitons, local fields, phonons or spin–orbit coupling", "program": "dft", "known_error": "We have no test on magnets, and in our tests on 54 other crystals with direct gaps over 1.2 eV, it missed the refractive index measured below the gap by 3% on average."}, "notes": ["In a magnet one shift for all transitions is crude, and those within an ion's own shell, which colour many such crystals, are missing.", "The onsets share the error of HSE06's gap. In our tests on 44 magnetic insulators of 3d metals, HSE06 missed the measured gap, mostly an edge of absorption, by 0.7 eV on average, and was usually too wide.", "The remaining notes are on the crystal's structure and ground state.", "In our tests on oxides, the gap in r²SCAN with a U missed measured ones by 0.5 eV on average, and was about as often too wide as too narrow.", "r²SCAN+U can choose the wrong magnetic order, or give one to a crystal that really has none.", "With a U, an order of the d orbitals can distort a crystal far more than it really does."], "caution": "Some of these results are doubtful; see the notes after them.", "structure": {"cell": {"a": 6.458, "b": 6.468, "c": 6.502, "alpha": 107.32, "beta": 107.39, "gamma": 107.46}, "sites": [["Rb", "1a", 0, 0, 0], ["Fe", "1a", 0.5057, 0.5053, 0.5075], ["P", "1a", 0.3997, 0.9854, 0.5443], ["P", "1a", 0.5429, 0.4014, 0.9858], ["P", "1a", 0.9835, 0.5427, 0.4009], ["O", "1a", 0.1251, 0.7904, 0.3913], ["O", "1a", 0.1435, 0.4212, 0.4433], ["O", "1a", 0.3889, 0.1283, 0.7889], ["O", "1a", 0.4166, 0.4402, 0.1404], ["O", "1a", 0.4416, 0.1421, 0.4199], ["O", "1a", 0.5599, 0.8663, 0.5986], ["O", "1a", 0.6025, 0.5646, 0.8716], ["O", "1a", 0.7884, 0.3878, 0.1292], ["O", "1a", 0.865, 0.5948, 0.5616]], "relaxed_in": "r²SCAN+U (U = 2.5 eV on Fe)", "starting_structure": "a guess, made by putting other elements into another crystal's structure, and relaxing or resizing it with learned potentials"}, "values": {"refractive_index_at_long_wavelengths": 1.54, "electronic_permittivity": 2.36, "refractive_index_at_589_nm": 1.55, "refractive_index_at_589_nm_by_polarisation": {"at 64° from c": 1.54, "at 35° from a": 1.55, "at 26° from c": 1.55}, "birefringence_at_long_wavelengths": 0.017, "birefringence_at_589_nm": 0.018, "abbe_number": 66, "onset_of_direct_absorption_at_1_per_μm_eV": 5.86, "onset_above_band_gap_eV": 1.89, "onset_of_direct_absorption_at_10_per_μm_eV": 7.1, "direct_absorption_at_589_nm_per_μm": 0, "efficiency_of_an_ideal_solar_cell_0.5_μm_thick_by_direct_absorption_percent": 0.0}, "ground_state": {"method": "r²SCAN+U", "program": "dft", "energy_above_hull_meV_per_atom": 0, "magnetic_order": "antiferromagnetic"}, "notes_on_the_results": {"notes": ["Every transition is moved up by 0.58 eV, which makes the least direct gap 3.98 eV, as in HSE06. That is also its band gap, to within 0.02 eV.", "The transition across r²SCAN+U's least direct gap is forbidden or nearly so: its Kane energy 2|p|²/m is under 0.01 eV. No transition at that point up to 3.0 eV higher has a mean Kane energy of 1 eV.", "Direct absorption that is under 1 per μm, but can still matter in a thick piece, begins at the least direct gap of 3.98 eV.", "Some polarisation reaches 1 per μm at 4.03 eV, but from 4.05 to 5.77 eV none does, and only at 6.69 eV do they all. The first polarisation lies along c and the last at 53° from b, 85° apart. In between, the strongest absorption falls back to 0.01 per μm, at 4.28 eV.", "A weaker band lies below the main absorption, and the onset at 1 per μm may be either's.", "The remaining notes are on the crystal's structure and ground state.", "The crystal's structure is within 0.1 Å of space group R3.", "The crystal's relaxation began in space group R3 with 14 atoms in the primitive cell, and didn't keep that symmetry."]}, "run_times": {"this_property": ["HSE06 single point with band energies (28 atoms, 12 k-points, bands at 6 k-points, spin-polarised): 71 s on 16 vCPUs (AMD EPYC).", "r²SCAN+U single point with independent-particle optics (28 atoms, 108 k-points, 196 bands, k·p interpolation between the k-points, spin-polarised): 9.1 min on 16 vCPUs (Intel Xeon).", "r²SCAN+U single point with independent-particle optics (28 atoms, 108 k-points, 1 k-point for the optics, 57 empty bands, spin-polarised): 2.6 min on 16 vCPUs (Intel Xeon).", "Together these used 3.4 vCPU-hours."]}}